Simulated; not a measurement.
{"material": "amorphous DyLaO₃ on monolayer MoS₂", "family": "amorphous insulators on monolayer channels", "design": {"channel": "MoS2", "host": "Dy", "guest": "La", "share": 0.5, "nitrogen": 0}, "what": "one periodic stack of amorphous DyLaO₃ and monolayer MoS₂, with two interfaces", "formula": "Dy21La21Mo12H8O67S24", "method": "A stack is periodic, with one perfect trigonal prismatic sheet of 12 formula units between the two faces of a film of the insulator. The film was melted and quenched alone by the learned potential PET-MAD, with every mass set to 25 u, and four hydrogens on each face, which extra anions balance (two H₂O in an oxide). Restraints kept it within 21 Å, the anions apart, and each hydrogen on an anion near its face. That potential, with D3's dispersion, laid the sheet on the film and set the stack's height. Then r²SCAN+rVV10 relaxed its atoms for up to about eight steps at Γ, and r²SCAN at one other k-point lined up the sheet and the film's middle by the potentials at their atoms. The insulator's edges are medians over 6 cells of the glass alone, which PET-MAD quenched and r²SCAN relaxed. They are from PBE0 with 1/ε∞ of exact exchange, in one snapshot of PET-MAD's zero-point and 300 K vibrations. The sheet is cut from the 2H crystal, as r²SCAN+rVV10 relaxes that. Its edges are the free sheet's in HSE06, each moved as spin–orbit coupling moves r²SCAN's. The code is our DFT code, but for the crystal, the spin–orbit shifts and the glass's ε∞, which are VASP's.", "check_against_measurements": {"summary": "This method failed its check, against 20 barriers for holes by photoemission on MoS₂ and WS₂ of one or more layers. A change of insulator was 1.31 eV off (root mean square), where 0.5 was allowed and predicting no change gives 1.28. The values were 1.0 eV off, and the worst, one each of TiO₂ and ZnO, 2.5 eV. Three changes of channel on silica were 0.95 eV off, against 0.57. Six conduction edges by internal photoemission were from 0.4 eV too low to 1.4 eV too high. These figures are from before hydrogen was tethered to the anions in the melt. The channel's gap, which the barrier for electrons subtracts, is unchecked, as are the density, the permittivity and the bonds.", "properties": {}}, "known_limit": "Where our DFT code holds a lanthanide's 4f shell in the core, it uses pslibrary's PAW files with an added f projector. That projector was set by agreement with VASP, so a repeat in VASP isn't wholly independent.", "caveats": ["The barriers rest on the dipoles of the film's faces, which the potential and the assumed amount of hydrogen set, and the standard errors leave that out. The potential feels no long-range field, and nothing keeps a film unpolarised. So a stack's barriers are for the film's middle, between faces whose own can differ by 2 eV. An insulator that is grown on a sheet may meet it quite differently, and its screening of the sheet's gap isn't included.", "A stack has a gap if r²SCAN gives it over 0.3 eV at its one k-point. The others are averaged in, and the mean is unsound if they are the majority.", "The learned potential treated Dy as Y. DFT has Dy with its 4f shell in the core, so the edges leave out any 4f levels.", "By our own rule, a cell is partly crystallised if its cations' strongest Bragg peak is over half a perfect crystal's. Glassy ones have 0.15 to 0.4 of it, and some lie between.", "The hybrid's gaps of these glasses can miss those of real films by about 2 eV either way. Silica's is 9.9 eV against a measured 8.9 (Afanas'ev and Stesmans, 2000).", "The quick quench leaves defects in some films, such as molecules of water, or silicon with under four anions."], "this_stack": {"electron_barrier_ev": 3.128, "hole_barrier_ev": 0.063, "r2scan_gap_at_one_k_point_ev": 1.147}, "mean_of_all_stacks": {"electron_barrier_ev": 3.378, "hole_barrier_ev": -0.187, "percent_with_a_gap": 100.0}, "partly_crystallised": false, "strongest_bragg_peak_of_the_cations": 0.444, "closest_pair_across_without_hydrogen": {"atoms": "S–O", "angstrom": 2.91}, "hydrogens_on_no_anion": 0, "oxygens_with_two_or_more_hydrogens": 0, "quench_ps": 14.4, "structure_from_learned_potential": {"lattice_angstrom": [[11.0, 0.0, 0.0], [-5.5, 9.526, 0.0], [0.0, 0.0, 25.83]], "sites_fractional": [["Mo", 0.1756, 0.67, 0.0578], ["S", 0.8421, 0.334, 0.9973], ["S", 0.8423, 0.3333, 0.1177], ["Mo", 0.3422, 0.0015, 0.0571], ["S", 0.0074, 0.6663, 0.9979], ["S", 0.0081, 0.6672, 0.1186], ["Mo", 0.1758, 0.1675, 0.0564], ["S", 0.8411, 0.8315, 0.9984], ["S", 0.8421, 0.8345, 0.1184], ["Mo", 0.3454, 0.4999, 0.0576], ["S", 0.0078, 0.166, 0.9965], ["S", 0.0104, 0.1679, 0.117], ["Mo", 0.5084, 0.8339, 0.0577], ["S", 0.1792, 0.5046, 0.9988], ["S", 0.1775, 0.5004, 0.1156], ["Mo", 0.5087, 0.3333, 0.0568], ["S", 0.174, 0.9991, 0.9966], ["S", 0.1764, 0.0029, 0.1172], ["Mo", 0.6757, 0.6662, 0.0584], ["S", 0.3425, 0.3339, 0.9963], ["S", 0.3421, 0.3323, 0.117], ["Mo", 0.842, 0.0001, 0.0576], ["S", 0.5113, 0.6673, 0.9984], ["S", 0.5086, 0.6672, 0.1181], ["Mo", 0.6756, 0.1677, 0.0574], ["S", 0.3421, 0.8353, 0.9974], ["S", 0.3422, 0.8359, 0.1178], ["Mo", 0.8416, 0.4999, 0.0581], ["S", 0.5096, 0.1669, 0.9969], ["S", 0.5088, 0.1678, 0.1171], ["Mo", 0.0081, 0.8334, 0.0581], ["S", 0.6765, 0.5016, 0.9974], ["S", 0.6737, 0.4989, 0.1174], ["Mo", 0.008, 0.3327, 0.057], ["S", 0.6752, 0.9998, 0.9973], ["S", 0.6754, 0.0018, 0.1182], ["O", 0.4996, 0.5757, 0.436], ["Dy", 0.0825, 0.8856, 0.6049], ["Dy", 0.3071, 0.935, 0.711], ["La", 0.2644, 0.2851, 0.6545], ["O", 0.0964, 0.1904, 0.722], ["La", 0.9124, 0.3853, 0.3916], ["O", 0.0766, 0.8644, 0.6931], ["O", 0.7834, 0.0614, 0.6888], ["La", 0.3127, 0.2031, 0.7879], ["O", 0.8116, 0.9611, 0.7897], ["O", 0.829, 0.467, 0.5222], ["O", 0.9196, 0.6245, 0.4284], ["O", 0.8792, 0.6609, 0.796], ["Dy", 0.7178, 0.2322, 0.5084], ["La", 0.0143, 0.8698, 0.8506], ["O", 0.0785, 0.5422, 0.329], ["Dy", 0.6353, 0.5788, 0.7805], ["O", 0.5683, 0.7975, 0.591], ["O", 0.7562, 0.8409, 0.422], ["O", 0.617, 0.5837, 0.5307], ["O", 0.5773, 0.3605, 0.7655], ["O", 0.2665, 0.8948, 0.3849], ["Dy", 0.6109, 0.9356, 0.7463], ["O", 0.8941, 0.2462, 0.4633], ["La", 0.9718, 0.3216, 0.7162], ["Dy", 0.315, 0.5998, 0.7544], ["La", 0.3453, 0.533, 0.8811], ["La", 0.3166, 0.3753, 0.3982], ["Dy", 0.7329, 0.0287, 0.6085], ["O", 0.1216, 0.1123, 0.8391], ["O", 0.7438, 0.108, 0.3702], ["O", 0.2474, 0.9369, 0.793], ["O", 0.3712, 0.1856, 0.4046], ["La", 0.6953, 0.6687, 0.6161], ["O", 0.4026, 0.7909, 0.7072], ["La", 0.5123, 0.0553, 0.4094], ["Dy", 0.2681, 0.0676, 0.337], ["La", 0.1639, 0.3981, 0.2899], ["O", 0.7042, 0.472, 0.2408], ["O", 0.3477, 0.1557, 0.7], ["Dy", 0.5828, 0.3626, 0.3113], ["La", 0.9183, 0.7751, 0.3663], ["La", 0.9468, 0.1502, 0.8537], ["O", 0.1194, 0.7605, 0.8836], ["O", 0.5438, 0.7219, 0.7846], ["O", 0.4796, 0.8189, 0.4086], ["O", 0.6643, 0.558, 0.3583], ["O", 0.914, 0.6601, 0.6183], ["Dy", 0.2548, 0.6888, 0.3812], ["O", 0.8214, 0.4071, 0.681], ["Dy", 0.5814, 0.2681, 0.6817], ["La", 0.6795, 0.5031, 0.4532], ["O", 0.8847, 0.2905, 0.7979], ["Dy", 0.4116, 0.0325, 0.5653], ["O", 0.9412, 0.2055, 0.2529], ["O", 0.8857, 0.9205, 0.6193], ["O", 0.4193, 0.1235, 0.8674], ["O", 0.683, 0.3019, 0.4287], ["La", 0.1936, 0.0621, 0.4728], ["La", 0.9232, 0.9562, 0.7134], ["O", 0.6142, 0.6105, 0.8685], ["Dy", 0.5759, 0.7129, 0.3634], ["O", 0.5658, 0.9983, 0.5071], ["O", 0.5001, 0.124, 0.3171], ["O", 0.5964, 0.1375, 0.6136], ["O", 0.1048, 0.5539, 0.5682], ["La", 0.0074, 0.5447, 0.8362], ["O", 0.227, 0.4757, 0.6829], ["O", 0.5802, 0.9859, 0.8301], ["O", 0.7893, 0.3574, 0.3104], ["Dy", 0.4351, 0.3667, 0.5486], ["O", 0.1504, 0.557, 0.4486], ["O", 0.5222, 0.406, 0.6325], ["La", 0.5762, 0.7746, 0.4883], ["Dy", 0.9299, 0.639, 0.7116], ["O", 0.1596, 0.8628, 0.523], ["Dy", 0.0518, 0.6426, 0.4973], ["Dy", 0.9106, 0.0779, 0.4149], ["O", 0.2791, 0.3079, 0.4843], ["O", 0.5461, 0.0932, 0.7355], ["O", 0.083, 0.3929, 0.8894], ["O", 0.5022, 0.2252, 0.5155], ["O", 0.3597, 0.4398, 0.7978], ["O", 0.0703, 0.015, 0.3851], ["O", 0.0688, 0.5609, 0.7449], ["Dy", 0.8952, 0.4543, 0.5993], ["La", 0.3136, 0.6572, 0.6197], ["La", 0.7099, 0.1142, 0.2888], ["O", 0.2576, 0.122, 0.583], ["Dy", 0.9416, 0.553, 0.2661], ["Dy", 0.3414, 0.8665, 0.859], ["O", 0.8607, 0.9366, 0.8924], ["O", 0.6974, 0.8702, 0.2989], ["O", 0.2531, 0.6395, 0.8289], ["La", 0.0894, 0.3246, 0.5204], ["O", 0.9991, 0.7581, 0.2919], ["O", 0.0724, 0.2897, 0.3705], ["O", 0.2886, 0.4335, 0.5815], ["O", 0.3439, 0.2923, 0.31], ["O", 0.7754, 0.4045, 0.879], ["O", 0.7441, 0.6813, 0.7068], ["O", 0.8769, 0.2422, 0.5756], ["O", 0.3535, 0.5744, 0.3402], ["O", 0.0089, 0.085, 0.4899], ["La", 0.6422, 0.2221, 0.8171], ["O", 0.2788, 0.8668, 0.6233], ["O", 0.4504, 0.7592, 0.8998], ["Dy", 0.6502, 0.839, 0.86], ["O", 0.1, 0.52, 0.2264], ["H", 0.9481, 0.2075, 0.2156], ["H", 0.1173, 0.5198, 0.1898], ["H", 0.7249, 0.8421, 0.2679], ["H", 0.6737, 0.5028, 0.2112], ["H", 0.7564, 0.4123, 0.9148], ["H", 0.4275, 0.1621, 0.9016], ["H", 0.663, 0.5854, 0.8934], ["H", 0.0592, 0.3919, 0.9255]]}, "structure_after_r2scan": {"lattice_angstrom": [[11.0, 0.0, 0.0], [-5.5, 9.526, 0.0], [0.0, 0.0, 25.83]], "sites_fractional": [["Mo", 0.2499, 0.716, 0.0593], ["S", 0.9159, 0.3824, 0.9995], ["S", 0.915, 0.3798, 0.1198], ["Mo", 0.4163, 0.049, 0.0595], ["S", 0.0827, 0.7152, 0.9996], ["S", 0.0835, 0.7153, 0.1206], ["Mo", 0.2496, 0.2155, 0.059], ["S", 0.9187, 0.8823, 0.9985], ["S", 0.9157, 0.8821, 0.1201], ["Mo", 0.4182, 0.5498, 0.058], ["S", 0.0826, 0.2144, 0.9985], ["S", 0.0828, 0.2147, 0.1197], ["Mo", 0.5827, 0.882, 0.058], ["S", 0.2488, 0.5491, 0.9988], ["S", 0.2525, 0.5486, 0.1188], ["Mo", 0.5833, 0.3821, 0.0587], ["S", 0.2487, 0.0475, 0.9989], ["S", 0.2501, 0.0499, 0.12], ["Mo", 0.751, 0.717, 0.0587], ["S", 0.4163, 0.3812, 0.9977], ["S", 0.4173, 0.3833, 0.119], ["Mo", 0.9163, 0.0477, 0.0588], ["S", 0.5853, 0.7171, 0.9973], ["S", 0.5834, 0.7161, 0.1188], ["Mo", 0.7487, 0.2145, 0.0589], ["S", 0.4148, 0.883, 0.9983], ["S", 0.4177, 0.8825, 0.1195], ["Mo", 0.9174, 0.5491, 0.0599], ["S", 0.5822, 0.2144, 0.9985], ["S", 0.5834, 0.2163, 0.1198], ["Mo", 0.0829, 0.8816, 0.0601], ["S", 0.7516, 0.5497, 0.9985], ["S", 0.7495, 0.5499, 0.119], ["Mo", 0.0828, 0.3813, 0.0595], ["S", 0.7504, 0.0493, 0.9977], ["S", 0.7486, 0.0473, 0.1191], ["O", 0.4779, 0.5663, 0.4346], ["Dy", 0.0609, 0.867, 0.6042], ["Dy", 0.2839, 0.9169, 0.7099], ["La", 0.2414, 0.2656, 0.6533], ["O", 0.0733, 0.1709, 0.725], ["La", 0.8904, 0.3691, 0.3908], ["O", 0.053, 0.8436, 0.6929], ["O", 0.7581, 0.0422, 0.6897], ["La", 0.2869, 0.1872, 0.7859], ["O", 0.789, 0.9339, 0.7918], ["O", 0.8069, 0.4495, 0.5213], ["O", 0.8985, 0.6057, 0.4271], ["O", 0.853, 0.6373, 0.7959], ["Dy", 0.6962, 0.2144, 0.5071], ["La", 0.9887, 0.8521, 0.8476], ["O", 0.0574, 0.5289, 0.3267], ["Dy", 0.615, 0.5646, 0.7802], ["O", 0.5436, 0.7775, 0.5921], ["O", 0.7369, 0.8278, 0.4179], ["O", 0.5942, 0.5639, 0.5304], ["O", 0.552, 0.3441, 0.7666], ["O", 0.242, 0.8815, 0.3819], ["Dy", 0.5871, 0.9181, 0.7476], ["O", 0.8718, 0.2274, 0.4621], ["La", 0.9482, 0.3027, 0.7151], ["Dy", 0.2882, 0.5831, 0.7539], ["La", 0.3252, 0.5179, 0.8786], ["La", 0.2968, 0.365, 0.3984], ["Dy", 0.7036, 0.0092, 0.6088], ["O", 0.1032, 0.0951, 0.8422], ["O", 0.7212, 0.0932, 0.3692], ["O", 0.2212, 0.9149, 0.7928], ["O", 0.3517, 0.1758, 0.4025], ["La", 0.6718, 0.6497, 0.6151], ["O", 0.3812, 0.7749, 0.7081], ["La", 0.4891, 0.0429, 0.4071], ["Dy", 0.2459, 0.059, 0.3353], ["La", 0.148, 0.3868, 0.2892], ["O", 0.6777, 0.4496, 0.2365], ["O", 0.3247, 0.1364, 0.6998], ["Dy", 0.5593, 0.3521, 0.3095], ["La", 0.9003, 0.7576, 0.3646], ["La", 0.927, 0.1348, 0.8512], ["O", 0.0948, 0.7488, 0.8852], ["O", 0.5157, 0.7024, 0.7874], ["O", 0.4566, 0.8058, 0.4086], ["O", 0.6374, 0.545, 0.3564], ["O", 0.8903, 0.6416, 0.6178], ["Dy", 0.2316, 0.6752, 0.3807], ["O", 0.7991, 0.3901, 0.6806], ["Dy", 0.5586, 0.2505, 0.6822], ["La", 0.6574, 0.4869, 0.4516], ["O", 0.8604, 0.2732, 0.7978], ["Dy", 0.3896, 0.0131, 0.5653], ["O", 0.9128, 0.2303, 0.2471], ["O", 0.8617, 0.9021, 0.6198], ["O", 0.3981, 0.1044, 0.8692], ["O", 0.6603, 0.2855, 0.429], ["La", 0.1742, 0.0461, 0.4716], ["La", 0.8984, 0.9359, 0.7117], ["O", 0.5961, 0.5947, 0.8694], ["Dy", 0.5555, 0.7041, 0.3615], ["O", 0.5467, 0.981, 0.5107], ["O", 0.4761, 0.1131, 0.3153], ["O", 0.5657, 0.1125, 0.6176], ["O", 0.0811, 0.5345, 0.567], ["La", 0.9842, 0.5257, 0.8353], ["O", 0.2025, 0.457, 0.6828], ["O", 0.5597, 0.9694, 0.8311], ["O", 0.7614, 0.3468, 0.3112], ["Dy", 0.4139, 0.3483, 0.5478], ["O", 0.1276, 0.54, 0.4473], ["O", 0.498, 0.3852, 0.6324], ["La", 0.5586, 0.7635, 0.4867], ["Dy", 0.9054, 0.6191, 0.7105], ["O", 0.1353, 0.8439, 0.5224], ["Dy", 0.0281, 0.6242, 0.4967], ["Dy", 0.8916, 0.0632, 0.412], ["O", 0.2589, 0.2926, 0.4842], ["O", 0.522, 0.0759, 0.738], ["O", 0.0667, 0.3764, 0.8913], ["O", 0.4769, 0.2026, 0.5147], ["O", 0.331, 0.4226, 0.798], ["O", 0.0488, 0.0004, 0.382], ["O", 0.0466, 0.5434, 0.7455], ["Dy", 0.8726, 0.4365, 0.5981], ["La", 0.2916, 0.6376, 0.6186], ["La", 0.6839, 0.1046, 0.2881], ["O", 0.2347, 0.1029, 0.5831], ["Dy", 0.9172, 0.5279, 0.2649], ["Dy", 0.3161, 0.8507, 0.8577], ["O", 0.8355, 0.9257, 0.8961], ["O", 0.6589, 0.8568, 0.293], ["O", 0.2316, 0.6275, 0.8297], ["La", 0.0655, 0.3056, 0.5195], ["O", 0.96, 0.7286, 0.2874], ["O", 0.0512, 0.2744, 0.367], ["O", 0.2658, 0.4134, 0.5816], ["O", 0.3193, 0.2824, 0.3076], ["O", 0.7623, 0.3774, 0.884], ["O", 0.7219, 0.6634, 0.707], ["O", 0.8484, 0.2229, 0.5752], ["O", 0.331, 0.5647, 0.3392], ["O", 0.9888, 0.0691, 0.4871], ["La", 0.6175, 0.2048, 0.8179], ["O", 0.2533, 0.8466, 0.6234], ["O", 0.4279, 0.7439, 0.9036], ["Dy", 0.6274, 0.822, 0.8612], ["O", 0.081, 0.5099, 0.2175], ["H", 0.9325, 0.2755, 0.2138], ["H", 0.1594, 0.5927, 0.2033], ["H", 0.6922, 0.8313, 0.2627], ["H", 0.6577, 0.5064, 0.2136], ["H", 0.7265, 0.3934, 0.9157], ["H", 0.3836, 0.1367, 0.902], ["H", 0.6471, 0.5705, 0.8937], ["H", 0.0268, 0.378, 0.9244]]}, "definitions": "The barrier for holes is the channel's valence edge less the insulator's, and that for electrons is the insulator's conduction edge less the channel's. By our own rule, the glass's valence edge passes over one filled level for every 20 anions, which in oxides usually puts it 0.2 to 0.7 eV under the highest, and with nitrogen can put it further. Its conduction edge passes over up to as many empty levels that are spread over fewer than ten atoms.", "run_times": ["r²SCAN and HSE06 on the channel in our DFT code, 2 runs (3 to 12 atoms): 8 to 30 s each on 16 vCPUs (AMD EPYC, Intel Xeon).", "melt, quench and vibrations of the glass with PET-MAD, 6 runs (95 atoms): 1,650 to 1,878 s each on 4 vCPUs (AMD EPYC).", "r²SCAN relaxation of the glass in our DFT code, 6 runs (95 atoms): 185 to 616 s each on 16 vCPUs (AMD EPYC, Intel Xeon).", "levels of the glass in our DFT code, once with HSE06 and twice with dielectric-dependent PBE0, 6 runs (95 atoms): 263 to 731 s each on 16 vCPUs (AMD EPYC, Intel Xeon).", "melt and quench of the film with PET-MAD, 16 runs (117 atoms): 627 to 2,096 s each on 4 vCPUs (AMD EPYC, Intel Xeon).", "relaxation of the sheet on the film with PET-MAD and D3, 16 runs (153 atoms): 317 to 634 s each on 4 vCPUs (AMD EPYC).", "r²SCAN+rVV10 relaxation of the stack in our DFT code, 16 runs (153 atoms): 85 to 170 s each on 16 vCPUs (AMD EPYC)."]}